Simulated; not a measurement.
{"formula": "Sr2CaP2", "space_group": "Cmc2_1", "property": "Seebeck coefficient against doping and temperature", "of": {"carriers": "holes"}, "method": {"name": "Boltzmann equation at a constant relaxation time, on r²SCAN's bands with spin–orbit coupling and without rVV10", "program": "The DFT code and BoltzTraP2 26.3.1", "known_error": "In our only tests with gaps over 1 eV in r²SCAN, on three oxides and TiCoSb, whose gaps reach 2.2 eV, it fell short of all 14 measured coefficients, typically by a third. Our checks add no k-points between the lines that a note describes, so a value can occasionally be off by several times what they show, above all where many bands cross near an edge, as in a supercell."}, "notes": ["Each mass is that of one parabolic band with as many holes and the same conductivity or Seebeck coefficient.", "The values without an axis are for grains of all orientations side by side.", "While one sign of carrier conducts, the coefficient depends on how the relaxation time changes with energy, and not on its length. The second set of values has scattering in proportion to the density of states, which in doped crystals missed measurements by more, nearly always falling short, and sometimes had the wrong sign.", "The highest power factor is sought among the dopings of 10¹⁷ to 10²¹ per cm³ that give the coefficient the carriers' own sign, and leave the Fermi level within 0.5 eV of the gap.", "Doping only moves the Fermi level in the static crystal's bands, which is crude at 10²¹ per cm³. Phonon drag and polarons are left out, and whether the crystal can be so doped or so heated isn't calculated.", "The remaining notes are on the crystal's structure and ground state.", "The gap in r²SCAN+rVV10 is typically 20 to 30% too narrow, by our tests."], "values": {"net_doping_per_cm3": [1e+18, 1e+19, 1e+20, 1e+21], "seebeck_coefficient_microvolt_per_K": {"300 K": [506, 311, 144, 42], "600 K": [620, 422, 234, 82], "900 K": [685, 487, 293, 121]}, "seebeck_coefficient_with_scattering_by_density_of_states_microvolt_per_K": {"300 K": [431, 236, 66, -5], "600 K": [534, 337, 150, 10], "900 K": [603, 405, 211, 41]}, "seebeck_coefficient_by_axis_microvolt_per_K": {"a": {"300 K": [501, 306, 138, 40], "600 K": [614, 416, 228, 80], "900 K": [681, 483, 289, 119]}, "b": {"300 K": [493, 298, 130, 54], "600 K": [618, 421, 236, 109], "900 K": [703, 505, 313, 154]}, "c": {"300 K": [542, 348, 178, 44], "600 K": [645, 447, 254, 78], "900 K": [694, 495, 299, 111]}}, "conductivity_over_relaxation_time_1e18_per_ohm_m_s": {"300 K": [0.039, 0.38, 3.3, 18], "600 K": [0.026, 0.26, 2.4, 15], "900 K": [0.018, 0.18, 1.7, 12]}, "conductivity_over_relaxation_time_by_axis_1e18_per_ohm_m_s": {"a": {"300 K": [0.09, 0.89, 7.4, 38], "600 K": [0.058, 0.58, 5.3, 31], "900 K": [0.038, 0.38, 3.6, 24]}, "b": {"300 K": [0.01, 0.1, 0.81, 4.3], "600 K": [0.0065, 0.064, 0.58, 3.8], "900 K": [0.0045, 0.045, 0.43, 3.2]}, "c": {"300 K": [0.016, 0.16, 1.7, 13], "600 K": [0.014, 0.14, 1.4, 10], "900 K": [0.01, 0.1, 1.0, 7.3]}}, "undoped_seebeck_coefficient_microvolt_per_K": {"900 K": -464}, "undoped_seebeck_coefficient_with_scattering_by_density_of_states_microvolt_per_K": {"900 K": -832}, "undoped_seebeck_coefficient_by_axis_microvolt_per_K": {"a": {"900 K": -360}, "b": {"900 K": -747}, "c": {"900 K": -557}}, "undoped_conductivity_over_relaxation_time_1e18_per_ohm_m_s": {"900 K": 0.00013}, "undoped_conductivity_over_relaxation_time_by_axis_1e18_per_ohm_m_s": {"a": {"900 K": 0.00024}, "b": {"900 K": 6e-05}, "c": {"900 K": 8.6e-05}}, "undoped_carriers_of_each_sign_per_cm3": {"900 K": 2100000000000000.0}, "fermi_level_below_the_valence_band_top_eV": {"300 K": [-0.09, -0.02, 0.05, 0.2], "600 K": [-0.25, -0.13, 0.0, 0.18], "900 K": [-0.44, -0.26, -0.08, 0.13]}, "conductivity_mass_in_electron_masses": {"300 K": [0.72, 0.73, 0.85, 1.6], "600 K": [1.1, 1.1, 1.2, 1.9], "900 K": [1.6, 1.6, 1.7, 2.4]}, "seebeck_mass_in_electron_masses": {"300 K": [1.1, 1.1, 1.2, 1.4], "600 K": [1.3, 1.3, 1.4, 1.4], "900 K": [1.5, 1.5, 1.5, 1.5]}, "highest_power_factor_over_relaxation_time_1e10_W_per_m_K2_s": {"300 K": 6.9, "600 K": 15, "900 K": 20}, "doping_at_that_power_factor_per_cm3": {"300 K": 1e+20, "600 K": 3e+20, "900 K": 4e+20}, "seebeck_coefficient_at_that_power_factor_microvolt_per_K": {"300 K": 131, "600 K": 164, "900 K": 179}, "gap_of_these_bands_eV": 1.73}, "structure": {"cell": {"a": 4.49, "b": 17.116, "c": 7.728}, "sites": [["Sr", "4a", 0, 0.0436, 0], ["Sr", "4a", 0, 0.2034, 0.3419], ["Ca", "4a", 0, 0.4033, 0.1477], ["P", "4a", 0, 0.1792, 0.7453], ["P", "4a", 0, 0.4407, 0.7902]], "relaxed_in": "r²SCAN+rVV10", "starting_structure": "a calculated one, made by putting other elements into a structure from the Materials Project or the Crystallography Open Database and relaxing it with the learned potential PET-OMat"}, "ground_state": {"method": "r²SCAN+rVV10", "program": "dft", "energy_above_hull_meV_per_atom": 23, "magnetic_order": "none"}, "notes_on_the_results": {"notes": ["The bands have a gap of 1.73 eV, against a gap of 1.73 eV without spin–orbit coupling.", "Within 0.3 eV of their top, the valence bands have maxima at the zone-boundary point k = (0, 1, 0) (one valley), at Γ (one valley, 0.06 eV lower), at a point near k = (0, 0.29, 0) (2 valleys, in one spin–orbit branch, 0.13 eV lower) and at the zone-boundary point k = (0, 1, 0.5) (one valley, in one spin–orbit branch, 0.28 eV lower). Here k is in the reciprocal axes of the conventional cell. Valleys with a barrier of under 15 meV between them count as one. Where the coupling parts the spins, a valley that is named for a point may lie beside it. Where two bands cross, the interpolation can make the crossing look like a valley.", "The sums count the calculated bands' states within 1.2 eV of the band edges, with BoltzTraP2's limit on the Fermi function's argument (fd._FD_XMAX) set to 60. For the second set, our script finds the mean squared velocity at each energy in bins of 0.005 meV, on up to eight randomly shifted k-meshes.", "BoltzTraP2 interpolated the bands from 250 k-points that symmetry leaves distinct, and misses further points near the edges by about 2 meV. The crystal's lattice planes lie up to 8.6 Å apart, so each k-point near a band edge was put on a line of 16 across the zone, at right angles to those planes. As a check, the sums were repeated with lines of half as many, and with a Fourier series that is smoother from one line to the next, each time with other random shifts. That changes the given tables of Seebeck coefficients and conductivities by 3% or less, with a coefficient's size taken as at least 86 μV/K and at most 500.", "The undoped values hang on the gap, and the coefficient above all on the assumption that electrons and holes have the same relaxation time. At 900 K they hold only for a perfect crystal, since a real one's defects can outnumber so few carriers. At 300 and 600 K so few carriers cross the gap that they aren't given."]}, "run_times": {"this_property": ["r²SCAN single point, 2 runs (10 atoms): 10 s (45 k-points) and 18 s (160 k-points) on 4 vCPUs (AMD EPYC).", "r²SCAN single point with band energies, 3 runs (10 atoms, 45 k-points): from 12 s (bands at 14 k-points) to 29 s (bands at 62 k-points) on 4 vCPUs (AMD EPYC), summing to 53 s.", "r²SCAN+SOC single point with band energies, 3 runs (10 atoms, 45 k-points): from 25 s (bands at 28 k-points) to 45 s (bands at 58 k-points) on 16 vCPUs (Intel Xeon), summing to 96 s.", "r²SCAN+SOC single point with band energies (10 atoms, 45 k-points, bands at 161 k-points): 65 s on 16 vCPUs (Intel Xeon).", "BoltzTraP2, band interpolation and Boltzmann transport, 3 runs (10 atoms, 28 bands): from 45 s to 53 s (both of those: 250 irreducible k-points) on 4 vCPUs (AMD EPYC), summing to 2.5 min.", "BoltzTraP2, band interpolation and search for valleys (10 atoms, 28 bands, 95 irreducible k-points): 3 s on 4 vCPUs (AMD EPYC).", "Together these used 58 vCPU-minutes."]}}